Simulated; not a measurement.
{"formula": "Rb3TbY2S6", "space_group": "C2/m", "property": "Bader charges", "method": {"name": "r²SCAN+rVV10, with Bader's analysis of the density", "program": "our DFT code", "known_error": "In our tests on ten compounds of lanthanides with 4f in the core, our DFT code's charge on the lanthanide was 0.03 to 0.08 e higher than VASP's, and no other element's differed by more."}, "notes": ["A Bader charge is not an oxidation state: in a salt it's usually smaller, and in an alloy it also counts how the atoms share the space.", "Our own script averages the atoms' charges, and gives any maximum of the density on a bond between two like atoms of a non-metal or metalloid to those atoms.", "The remaining notes are on the crystal's structure and ground state.", "Tb is calculated as trivalent, with its 4f electrons held in the core, so their moment and levels are left out. Its PAW file is pslibrary's, regenerated with an added f projector that was set by agreement with VASP.", "The gap in r²SCAN+rVV10 is usually too narrow, but the 4f levels that are left out, above all Pr's and Tb's, can really lie inside a wide gap, and make the real one narrower still."], "values": {"mean_charges_e": {"Rb": 0.8, "Tb": 1.96, "Y": 2.04, "S": -1.41}, "mean_basin_volumes_Å3": {"Rb": 27.1, "Tb": 16.3, "Y": 14.6, "S": 32.9}}, "structure": {"cell": {"a": 7.015, "b": 12.151, "c": 7.961, "beta": 107.09}, "sites": [["Rb", "2a", 0, 0, 0], ["Rb", "4g", 0, 0.3334, 0], ["Tb", "2d", 0, 0.5, 0.5], ["Y", "4h", 0, 0.1666, 0.5], ["S", "4i", 0.2307, 0, 0.6943], ["S", "8j", 0.2317, 0.333, 0.6942]], "relaxed_in": "r²SCAN+rVV10", "starting_structure": "a calculated one from the Alexandria database"}, "ground_state": {"method": "r²SCAN+rVV10", "program": "our DFT code", "energy_above_hull_meV_per_atom": 0, "magnetic_order_without_4f_moments": "none"}, "run_times": {"this_property": ["Our DFT code, r²SCAN+rVV10 single point with Bader charges (12 atoms, 120 k-points): 12 s on 16 vCPUs (Intel Xeon)."]}}